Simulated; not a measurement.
{"step": "SiFI* → SiF* + I*", "face": "PtSi(011)", "about": "Part of a network of reactions for the thermal atomic layer deposition of PtSi on itself. The slab was cut from the crystal at rev-vdW-DF2's lattice (a = 5.657, b = 3.626, c = 5.967 Å), and is 8.2 Å thick, with its lowest 50% of atoms held and Si outermost. In rev-vdW-DF2 it had the lowest surface energy of 37 endings of 9 low-index faces that aren't polar, each in its smallest cell, at chemical potentials midway between those of the film's equilibria with its two neighbouring solids. In rev-vdW-DF2's tests of this slab with Cl, CO and an adatom, a finer k-mesh than the energies' moved an energy of adsorption by up to 0.02 eV (1.4%), and more held layers by 0.11 eV (9.7%), where the percentages are of those energies' mean size.", "method": "Plane-wave PAW DFT in our DFT code. rev-vdW-DF2 made the structures and vibrations, from starts that learned potentials proposed, and r²SCAN+rVV10, optB88-vdW and RPBE are single points on those structures. optB88-vdW is close kin to rev-vdW-DF2, so their agreement shows little, and RPBE has no dispersion, so it binds large fragments too weakly. A star marks what is adsorbed. Each fragment is alone in its cell on a clean face, where a film that grows is crowded and rough. Energies are electronic, with no zero-point energy unless they say so. The slab is Pt48Si48, with its lowest 48 atoms held, in a cell of 1.58 nm² by 25 Å, with a dipole correction. Its k-mesh is 2×2 shifted for structures and 2×2 shifted for energies, which are extrapolated from a Gaussian smearing of 0.2 eV. Each energy had a search for lower electronic states. rev-vdW-DF2's also tested for a magnet, and the other methods have spin only where it found one. Wavenumbers are with the slab held still, so by the reduced mass the stretch of a bond to one of its atoms is too low, by up to about half where that atom is much the lighter. Reactants and products are each at their lowest found, and apart, from runs that aren't among those timed here. Atoms count as bonded within 1.22 times the sum of their covalent radii plus 0.1 Å, and hollows of different stacking aren't told apart.", "search": "The learned potential PET-MAD began 18 scans and 40 guesses with the bonds half made, and refined the lowest, which it also tried at 24 other places. Another learned potential climbed from 32 copies of the lowest tops. DFT tried 4 of the lowest paths, and a lower one may exist. Moves between sites and conformers are taken to be faster than the step. One calculator jumped between all these structures, which is the likely cause of any warning on its trajectory's energy.", "known_errors": ["Against 15 barriers of small molecules on Ru, Rh, Ir and NiAl, derived from measurements (three are those of functionals that match molecular beams, one of them RPBE), the mean absolute error was 0.41 eV (46% of the mean size) in rev-vdW-DF2, 0.50 (55%) in r²SCAN+rVV10, 0.35 (39%) in optB88-vdW and 0.16 (18%) in RPBE. On average rev-vdW-DF2 put the 7 from the gas 0.56 eV (77%) too low, the 5 splittings on the surface 0.29 eV (31%) too low and the 3 recombinations 0.28 eV (22%) too high. In rev-vdW-DF2, 29 differences between them of over 0.2 eV (0.87 on average) were 58% off, and 86% had the right sign. So rev-vdW-DF2 missed our pass mark (0.2 eV and 25%, with differences under 50% off and 85% right in sign). RPBE met it. Trends between faces are barely tested. No measured case had a halogen, a precursor or a large ligand, or was on Mo or a silicide.", "A random 162 steps were searched again on PET-MAD alone, about three times as hard and from another seed. In rev-vdW-DF2 its top was over 0.1 eV lower (about 14% of a typical barrier) in 24, and that much higher in 11. Only 10 of the lower ones were converged saddles that lead to the products, and those were at most 0.5 eV lower.", "As a test of the program alone, VASP made r²SCAN+rVV10 single points on the same structures for 1099 steps of smaller fragments without spin. Its barriers differed from our DFT code's by a mean 0.004 eV (0.6% of their mean size), and by at most 0.03."], "outcome": "The top is a saddle that was converged on DFT's forces, with a negative curvature along its mode. DFT relaxations from its two sides gave the structures before and after it. Those could stop at 0.05 eV/Å, so either may be a shelf and no true minimum.", "top_above_the_reactants_eV": {"rev-vdW-DF2": 0.06, "r²SCAN+rVV10": 0.05, "optB88-vdW": 0.1, "RPBE": 0.08, "range": "0.05 eV, of values near zero (0.05 eV without RPBE)"}, "reaction_energy_eV": {"rev-vdW-DF2": -0.44, "r²SCAN+rVV10": -0.56, "optB88-vdW": -0.4, "RPBE": -0.46, "range": "0.16 eV, 34% of their mean size (0.16 eV without RPBE)", "signs": "agree"}, "rates": {"about": "By transition-state theory, at kT/h over the highest in free energy of the top and the two sides, with no tunnelling, diffusion or count of equivalent paths. Where two fragments meet, a constant is per site, and is to be multiplied by both coverages. The adsorbate's atoms vibrate harmonically on a rigid slab, with imaginary modes and those under 50 cm⁻¹ raised to that, which understates the entropy of what is loosely bound.", "°C": [200, 300, 400], "forward": {"rev-vdW-DF2_zero_point_change_to_the_top_eV": -0.01, "rev-vdW-DF2_prefactor_over_the_top_at_300_°C_per_s": "2.5e+12", "log10_rate_constant_per_s": {"rev-vdW-DF2": [11.9, 12.0, 12.1], "r²SCAN+rVV10": [11.9, 12.0, 12.1], "optB88-vdW": [11.4, 11.6, 11.8], "RPBE": [11.6, 11.8, 11.9], "range": [0.5, 0.4, 0.3], "range_without_RPBE": [0.5, 0.4, 0.3]}}, "backward": {"rev-vdW-DF2_zero_point_change_to_the_top_eV": -0.01, "rev-vdW-DF2_prefactor_over_the_top_at_300_°C_per_s": "2.2e+12", "log10_rate_constant_per_s": {"rev-vdW-DF2": [7.1, 8.1, 8.7], "r²SCAN+rVV10": [5.9, 7.1, 7.9], "optB88-vdW": [7.1, 8.1, 8.7], "RPBE": [6.7, 7.7, 8.4], "range": [1.2, 1.0, 0.8], "range_without_RPBE": [1.2, 1.0, 0.8]}}}, "in_rev-vdW-DF2": {"apart": {"SiFI*": "Si to 2 Pt and 1 Si", "SiF*": "Si to 2 Pt and 1 Si", "I*": "I to 1 Si"}, "along_the_path": {"before": {"eV_against_the_top_on_the_structures_mesh": -0.06, "parting_Si2–I3_Å": 2.51, "bonded": "Si to 2 Pt and 1 Si"}, "top": {"eV_against_the_top_on_the_structures_mesh": 0.0, "parting_Si2–I3_Å": 2.93, "bonded": "Si to 2 Pt and 1 Si; I to 1 Si"}, "after": {"eV_against_the_top_on_the_structures_mesh": -0.53, "parting_Si2–I3_Å": 4.34, "bonded": "Si to 2 Pt and 1 Si; I to 1 Si"}}, "at_the_top": {"bonds_to_the_slab_Å": {"Si2–Si(s)": [2.4], "Si2–Pt(s)": [2.43, 2.79], "I3–Si(s)": [2.68]}, "own_bonds_Å": {"F1–Si2": 1.62, "Si2–I3": 2.93}, "bader_charge_e": 0.14, "bader_charges_e": {"F1": -0.86, "Si2": 1.31, "I3": -0.31}, "work_function_eV": {"clean": 5.07, "with_it": 5.08}, "d_band_centre_of_the_bonded_atoms_when_clean_eV": -3.4, "largest_move_of_a_slab_atom_Å": 0.38, "wavenumbers_cm-1": "19i 40 90 99 131 158 207 315 800", "structure_Å": "F1 0.00 0.00 2.48; Si2 -0.13 0.69 1.02; I3 -0.37 3.31 2.31; Pt(s) -0.40 2.13 -1.35; Pt(s) 1.59 0.12 -0.59; Si(s) -2.28 0.87 -0.03; Si(s) -1.12 4.19 -0.10"}}, "run_times": ["a search for a fragment's poses with the learned potential PET-MAD (99 atoms): 492 s on 16 vCPUs (AMD EPYC).", "a search for a step's saddles with the learned potential PET-MAD (99 atoms): 451 s on 16 vCPUs (AMD EPYC).", "rev-vdW-DF2 search for a saddle and its ends in our DFT code, with the learned potential PET-MAD choosing the steps, 2 runs (99 atoms): 489 to 1,344 s each on 16 vCPUs (AMD EPYC, Intel Xeon).", "rev-vdW-DF2 relaxation of a slab in our DFT code (96 atoms): 43 s on 16 vCPUs (AMD EPYC).", "rev-vdW-DF2 single point on a slab in our DFT code, with a search for lower electronic states, 3 runs (96 to 99 atoms): 25 to 522 s each on 16 vCPUs (AMD EPYC, Intel Xeon).", "r²SCAN+rVV10 single point on a slab in our DFT code, with a search for lower electronic states, 2 runs (96 to 99 atoms): 137 to 180 s each on 16 vCPUs (AMD EPYC).", "optB88-vdW single point on a slab in our DFT code, with a search for lower electronic states, 2 runs (96 to 99 atoms): 42 to 124 s each on 16 vCPUs (AMD EPYC, Intel Xeon).", "RPBE single point on a slab in our DFT code, with a search for lower electronic states, 2 runs (96 to 99 atoms): 25 to 41 s each on 16 vCPUs (AMD EPYC).", "searches for saddles and their ends with a learned potential, and not DFT (99 atoms): 20 s on one shared H100.", "rev-vdW-DF2 force constants of an adsorbate by finite differences in our DFT code (99 atoms): 367 s on 16 vCPUs (AMD EPYC)."]}